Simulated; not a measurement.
{"material": "Mg3Au", "space_group": "P-3c1 (165)", "method": "Plane-wave PAW DFT in our DFT code, on a perfect, fully ordered crystal, which may really be disordered, or stable only at another pressure or temperature. The main method, r²SCAN, relaxed it at 0 K within its space group, and searched its primitive cell for a lower electronic or magnetic state. Its Fermi surface is in r²SCAN, PBEsol, LAK (the meta-GGA of Lebeda, Aschebrock and Kümmel), HSE06 and r²SCAN with spin–orbit coupling, all from that structure and any moments, with no further search. Spin–orbit coupling is left out unless it's named. The interpolated bands were cut into sheets at a row of energies, for a thermal mean at 295 K, and Chambers's formula was summed over the electrons' semiclassical orbits on them, without magnetic breakdown. Except in any section on phonons, the scattering isn't calculated. Every state is assumed to have either the same mean free path λ or the same relaxation time, whose size then cancels from the weak-field Hall coefficient. In r²SCAN, PBEsol, LAK, HSE06 and r²SCAN with spin–orbit coupling the sheets are the program's coarser ones, since the run with the usual ones failed. The Hall tensors for assumed scattering in r²SCAN, PBEsol, LAK, HSE06 and r²SCAN with spin–orbit coupling, at 295 K, and any bands' parts of them, come instead from further runs, in which our own code summed the weak-field limit of Chambers's formula over the sheets' triangles, with no orbits. Those sheets were cut at the usual accuracy.", "definitions": "The Hall tensor R is that of E = (R B) × J, and is negative for electrons. Its mean is a third of its trace. The Hall density is 1/|eR|, from that mean, and counts the carriers only for a single round pocket. ρλ is the resistivity times an equal path, and its mean is that of the mean conductivity. The Hall mobility is the size of the mean R over the mean resistivity, so in an anisotropic metal it mixes directions. It's left out where the anisotropy is extreme, or puts it above the mobility for every choice of axes. The ballistic conductance is per area of the named plane. x lies along a, y in the plane of a and b, and z at right angles to both.", "tests": "Our tests, as shares of a Hall tensor's largest component (or of 0.5e-10 m³/C, if that is more), for assumed scattering: in the main method, finer meshes and sheets moved about 4,000 metals' tensors at 0 K by a median 0.3%, about one in 100 by over 10%, and the worst by 56%. Our own sum over the triangles stands in for the orbits where the usual sheets failed, where ρλ differs over tenfold between directions, or where the tensors at 0 and 295 K lie very far apart. In PBEsol, VASP with BoltzTraP2 repeated 131 cells of up to 8 atoms within a median 2.5% for equal paths and 5% for equal times, though a tenth were over about 20% off, and the worst 73%. The finer settings moved the mean transverse magnetoresistance at 100 T nm by a median 0.3% of itself and up to 20%, where it's over 0.001%. HSE06's k-mesh is twice as coarse as the others', and neither it nor the phonons' meshes were tested.", "lab_check": "Our Hall coefficients missed their lab check, which was fixed beforehand for equal paths. In 15 nonmagnetic compounds at room temperature, two of them silicides and none an aluminide, the main method's differed from the measured ones by a median 59%, with one sign wrong, and 5 of 14 elements' signs were wrong too. For equal times the compounds' differed by 57%, with no sign wrong. With the phonons' own scattering they differed by 39%, with no sign wrong, in the 14 that gave a value. Most of the measurements are of films or were read off figures, and three doubtful ones were left out. Other studies of three of our worst misses, which we looked for only afterwards, differ from those used by up to tenfold and lie nearer to ours, so these figures may overstate our errors up to twofold.", "series": ["The Au–Mg system: Hall coefficients"], "doubts": ["Some of these results are doubtful; see the notes after them."], "with_the_phonons'_scattering": "Its phonons weren't calculated, so its stability is unchecked too.", "Hall_coefficient_at_295_K_for_assumed_scattering_1e-10_m3_C": {"r²SCAN": {"equal_mean_free_paths": {"field along a": 1.43, "field along c": -1.33, "mean": 0.509}, "equal_relaxation_times": {"field along a": 1.65, "field along c": 0.182, "mean": 1.16}}, "PBEsol": {"equal_mean_free_paths": {"field along a": 1.55, "field along c": -0.445, "mean": 0.885}, "equal_relaxation_times": {"field along a": 1.56, "field along c": 0.256, "mean": 1.13}}, "LAK": {"equal_mean_free_paths": {"field along a": 1.11, "field along c": -1.61, "mean": 0.207}, "equal_relaxation_times": {"field along a": 1.57, "field along c": 0.093, "mean": 1.08}}, "HSE06": {"equal_mean_free_paths": {"field along a": 2.62, "field along c": -0.607, "mean": 1.54}, "equal_relaxation_times": {"field along a": 1.94, "field along c": 0.252, "mean": 1.38}}, "r²SCAN with spin–orbit coupling": {"equal_mean_free_paths": {"field along a": 0.994, "field along c": 2.2, "mean": 1.4}, "equal_relaxation_times": {"field along a": 0.505, "field along c": 2.14, "mean": 1.05}}}, "its_mean_for_equal_paths": {"sign": "All 5 methods with a value have it positive, though they share that assumption.", "range_across_methods_1e-10_m3_C": 1.33, "as_percent_of_their_mean_size": 150.0}, "from_that_mean": {"r²SCAN": {"sign": "as of holes", "Hall_density_1e22_per_cm3": 12.3, "Hall_density_per_atom": 2.44, "Hall_mobility_for_each_nm_of_path_cm2_V_s": 0.311}, "PBEsol": {"sign": "as of holes", "Hall_density_1e22_per_cm3": 7.06, "Hall_density_per_atom": 1.4, "Hall_mobility_for_each_nm_of_path_cm2_V_s": 0.56}, "LAK": {"sign": "as of holes", "Hall_density_1e22_per_cm3": 30.2, "Hall_density_per_atom": 6.0, "Hall_mobility_for_each_nm_of_path_cm2_V_s": 0.126}, "HSE06": {"sign": "as of holes", "Hall_density_1e22_per_cm3": 4.05, "Hall_density_per_atom": 0.805, "Hall_mobility_for_each_nm_of_path_cm2_V_s": 0.965}, "r²SCAN with spin–orbit coupling": {"sign": "as of holes", "Hall_density_1e22_per_cm3": 4.47, "Hall_density_per_atom": 0.889, "Hall_mobility_for_each_nm_of_path_cm2_V_s": 0.774}}, "by_band_in_r²SCAN_for_equal_paths": {"about": "The bands near the Fermi level, upwards in energy, but for those with next to no part. Two that a screw axis sticks together on a face of the zone count as one.", "bands": [{"percent_of_the_conductivity": 0.3, "part_of_the_mean_Hall_coefficient_1e-10_m3_C": 0.316}, {"percent_of_the_conductivity": 13.5, "part_of_the_mean_Hall_coefficient_1e-10_m3_C": 3.83}, {"percent_of_the_conductivity": 38.0, "part_of_the_mean_Hall_coefficient_1e-10_m3_C": 0.766}, {"percent_of_the_conductivity": 23.5, "part_of_the_mean_Hall_coefficient_1e-10_m3_C": -0.672}, {"percent_of_the_conductivity": 18.1, "part_of_the_mean_Hall_coefficient_1e-10_m3_C": -2.28}, {"percent_of_the_conductivity": 6.4, "part_of_the_mean_Hall_coefficient_1e-10_m3_C": -1.45}]}, "magnetoresistance": {"about": "The rise of the resistivity in a field, in % and to no finer than 0.001, for equal paths. It depends only on the field times the path. A mean is over fields and currents along x, y and z. These values have no lab check.", "transverse_mean": {"r²SCAN": {"100 T nm": 8.7, "1000 T nm": 110.0}, "PBEsol": {"100 T nm": 9.7, "1000 T nm": 120.0}, "LAK": {"100 T nm": 8.5, "1000 T nm": 110.0}, "HSE06": {"100 T nm": 9.7, "1000 T nm": 120.0}, "r²SCAN with spin–orbit coupling": {"100 T nm": 7.5, "1000 T nm": 100.0}}, "longitudinal_mean": {"r²SCAN": {"100 T nm": 4.8, "1000 T nm": 40.0}, "PBEsol": {"100 T nm": 5.3, "1000 T nm": 42.0}, "LAK": {"100 T nm": 4.6, "1000 T nm": 39.0}, "HSE06": {"100 T nm": 5.3, "1000 T nm": 43.0}, "r²SCAN with spin–orbit coupling": {"100 T nm": 4.2, "1000 T nm": 36.0}}, "in_r²SCAN_at_100_T_nm": {"field along x": {"current along x": 5.7, "current along y": 11.0, "current along z": 7.1}, "field along y": {"current along x": 11.0, "current along y": 5.5, "current along z": 7.3}, "field along z": {"current along x": 8.2, "current along y": 8.2, "current along z": 3.2}}}, "Fermi_surface": {"r²SCAN": {"rho_lambda_1e-16_ohm_m2": {"along a": 14.9, "along c": 20.3, "mean": 16.3}, "mean_speed_1e5_m_s": 9.65, "ballistic_conductance_1e15_S_m2": {"(0001)": 0.401, "(10-10)": 0.47, "(11-20)": 0.484, "(10-11)": 0.46}}, "PBEsol": {"rho_lambda_1e-16_ohm_m2": {"along a": 14.3, "along c": 20.1, "mean": 15.8}, "mean_speed_1e5_m_s": 9.28, "ballistic_conductance_1e15_S_m2": {"(0001)": 0.409, "(10-10)": 0.488, "(11-20)": 0.503, "(10-11)": 0.476}}, "LAK": {"rho_lambda_1e-16_ohm_m2": {"along a": 15.0, "along c": 19.9, "mean": 16.4}, "mean_speed_1e5_m_s": 9.89, "ballistic_conductance_1e15_S_m2": {"(0001)": 0.406, "(10-10)": 0.467, "(11-20)": 0.48, "(10-11)": 0.46}}, "HSE06": {"rho_lambda_1e-16_ohm_m2": {"along a": 14.4, "along c": 20.4, "mean": 16.0}, "mean_speed_1e5_m_s": 10.6, "ballistic_conductance_1e15_S_m2": {"(0001)": 0.402, "(10-10)": 0.483, "(11-20)": 0.498, "(10-11)": 0.47}}, "r²SCAN with spin–orbit coupling": {"rho_lambda_1e-16_ohm_m2": {"along a": 16.6, "along c": 21.8, "mean": 18.0}, "mean_speed_1e5_m_s": 8.65, "ballistic_conductance_1e15_S_m2": {"(0001)": 0.369, "(10-10)": 0.428, "(11-20)": 0.436, "(10-11)": 0.417}}}, "at_0_K": {"Hall_coefficient_1e-10_m3_C": {"r²SCAN": {"equal_mean_free_paths": {"field along a": 0.803, "field along c": -2.73, "mean": -0.373}, "equal_relaxation_times": {"field along a": 1.24, "field along c": -0.221, "mean": 0.754}}}, "largest_change_of_a_component_with_finer_meshes_and_sheets_in_r²SCAN": {"equal_mean_free_paths": {"1e-10_m3_C": 0.061, "percent_of_the_largest_component": 2.2}, "equal_relaxation_times": {"1e-10_m3_C": 0.007, "percent_of_the_largest_component": 0.6}}}, "copper_calculated_likewise": {"Hall_coefficient_at_295_K_1e-10_m3_C": {"with_the_phonons'_scattering": {"r²SCAN": -0.399, "PBEsol": -0.389, "RPBE": -0.477}, "equal_mean_free_paths": {"r²SCAN": -0.357, "PBEsol": -0.358, "LAK": -0.35, "HSE06": -0.375}, "equal_relaxation_times": {"r²SCAN": -0.452, "PBEsol": -0.453, "LAK": -0.444, "HSE06": -0.472}}, "transverse_magnetoresistance_at_100_T_nm_percent": {"r²SCAN": 0.027, "PBEsol": 0.027, "LAK": 0.027, "HSE06": 0.028}}, "structure_in_r²SCAN": {"conventional_cell": {"lengths_A": [8.0592, 8.0592, 8.4856], "angles_deg": [90.0, 90.0, 120.0]}, "primitive_vectors_A": [[8.0592, 0.0, 0.0], [-4.0296, 6.9795, 0.0], [0.0, 0.0, 8.4856]], "fractional_sites": [["Mg", 0.0, 0.0, 0.25], ["Mg", 0.0, 0.0, 0.75], ["Mg", 0.3333, 0.6667, 0.1855], ["Mg", 0.6667, 0.3333, 0.3145], ["Mg", 0.6667, 0.3333, 0.8145], ["Mg", 0.3333, 0.6667, 0.6855], ["Mg", 0.0534, 0.366, 0.4215], ["Mg", 0.634, 0.6874, 0.4215], ["Mg", 0.3126, 0.9466, 0.4215], ["Mg", 0.366, 0.0534, 0.0785], ["Mg", 0.6874, 0.634, 0.0785], ["Mg", 0.9466, 0.3126, 0.0785], ["Mg", 0.9466, 0.634, 0.5785], ["Mg", 0.366, 0.3126, 0.5785], ["Mg", 0.6874, 0.0534, 0.5785], ["Mg", 0.634, 0.9466, 0.9215], ["Mg", 0.3126, 0.366, 0.9215], ["Mg", 0.0534, 0.6874, 0.9215], ["Au", 0.661, 0.0, 0.25], ["Au", 0.0, 0.661, 0.25], ["Au", 0.339, 0.339, 0.25], ["Au", 0.339, 0.0, 0.75], ["Au", 0.0, 0.339, 0.75], ["Au", 0.661, 0.661, 0.75]]}, "notes_on_the_results": {"doubts": ["In HSE06 the program warned of a possible lower state, with a gap or unpaired spins, though true metals can get that warning too. None was searched for.", "For a field along at least one axis, the Hall coefficient's sign depends on the scattering.", "In r²SCAN its bands' parts of the mean Hall coefficient for equal paths nearly cancel, so unequal scattering could change even its sign."]}, "run_times": ["r²SCAN relaxation of the crystal, with a search for lower electronic states, in our DFT code (24 atoms): 174 s on 32 vCPUs (AMD EPYC).", "r²SCAN Fermi sheets at 295 K, with their orbits in a magnetic field, in our DFT code, in which at least one calculation stopped for want of memory, 2 runs: 111 to 241 s each on 16 vCPUs (AMD EPYC, AMD EPYC 9755).", "r²SCAN Fermi sheets at 295 K, with their orbits in a magnetic field, in our DFT code (24 atoms): 368 s on 32 vCPUs (Intel Xeon).", "r²SCAN Fermi sheets at 0 K, with their orbits in a magnetic field, in our DFT code (24 atoms): 144 s on 16 vCPUs (AMD EPYC).", "PBEsol Fermi sheets at 295 K, with their orbits in a magnetic field, in our DFT code, in which at least one calculation stopped for want of memory, 2 runs: 98 to 140 s each on 16 vCPUs (AMD EPYC).", "PBEsol Fermi sheets at 295 K, with their orbits in a magnetic field, in our DFT code, in which at least one calculation stopped for want of memory: 303 s on 32 vCPUs (AMD EPYC 9755).", "PBEsol Fermi sheets at 295 K, with their orbits in a magnetic field, in our DFT code (24 atoms): 830 s on 32 vCPUs (Intel Xeon).", "LAK Fermi sheets at 295 K, with their orbits in a magnetic field, in our DFT code, in which at least one calculation stopped for want of memory, 2 runs: 156 to 169 s each on 16 vCPUs (AMD EPYC, Intel Xeon).", "LAK Fermi sheets at 295 K, with their orbits in a magnetic field, in our DFT code (24 atoms): 473 s on 32 vCPUs (Intel Xeon).", "HSE06 Fermi sheets at 295 K, with their orbits in a magnetic field, in our DFT code, in which at least one calculation stopped for want of memory, 2 runs: 223 to 271 s each on 16 vCPUs (AMD EPYC, Intel Xeon).", "HSE06 Fermi sheets at 295 K, with their orbits in a magnetic field, in our DFT code, in which at least one calculation stopped for want of memory: 311 s on 32 vCPUs (Intel Xeon).", "HSE06 Fermi sheets at 295 K, with their orbits in a magnetic field, in our DFT code (24 atoms): 350 s on 32 vCPUs (Intel Xeon).", "r²SCAN with spin–orbit coupling Fermi sheets at 295 K, with their orbits in a magnetic field, in our DFT code, in which at least one calculation stopped for want of memory, 2 runs: 441 to 1,317 s each on 16 vCPUs (Intel Xeon).", "r²SCAN with spin–orbit coupling Fermi sheets at 295 K, with their orbits in a magnetic field, in our DFT code (24 atoms): 217 s on 32 vCPUs (AMD EPYC).", "r²SCAN Fermi sheets at 0 K, with their orbits in a magnetic field, in our DFT code, in which at least one calculation stopped for want of memory: 265 s on 16 vCPUs (Intel Xeon).", "r²SCAN Fermi sheets at 0 K, with their orbits in a magnetic field, in our DFT code (24 atoms): 152 s on 32 vCPUs (AMD EPYC).", "r²SCAN Fermi sheets at 295 K, for the sum over their triangles, in our DFT code, in which at least one calculation stopped for want of memory: 199 s on 16 vCPUs (Intel Xeon).", "r²SCAN Fermi sheets at 295 K, for the sum over their triangles, in our DFT code, in which at least one calculation stopped for want of memory: 79 s on 32 vCPUs (AMD EPYC).", "r²SCAN Fermi sheets at 295 K, for the sum over their triangles, in our DFT code (24 atoms): 3,080 s on 32 vCPUs (AMD EPYC).", "PBEsol Fermi sheets at 295 K, for the sum over their triangles, in our DFT code, in which at least one calculation stopped for want of memory: 173 s on 16 vCPUs (Intel Xeon).", "PBEsol Fermi sheets at 295 K, for the sum over their triangles, in our DFT code, in which at least one calculation stopped for want of memory: 102 s on 32 vCPUs (Intel Xeon).", "PBEsol Fermi sheets at 295 K, for the sum over their triangles, in our DFT code (24 atoms): 3,612 s on 32 vCPUs (AMD EPYC).", "LAK Fermi sheets at 295 K, for the sum over their triangles, in our DFT code, in which at least one calculation stopped for want of memory: 197 s on 16 vCPUs (AMD EPYC).", "LAK Fermi sheets at 295 K, for the sum over their triangles, in our DFT code, in which at least one calculation stopped for want of memory: 120 s on 32 vCPUs (AMD EPYC).", "LAK Fermi sheets at 295 K, for the sum over their triangles, in our DFT code (24 atoms): 2,440 s on 32 vCPUs (AMD EPYC).", "HSE06 Fermi sheets at 295 K, for the sum over their triangles, in our DFT code, in which at least one calculation stopped for want of memory: 303 s on 16 vCPUs (AMD EPYC).", "HSE06 Fermi sheets at 295 K, for the sum over their triangles, in our DFT code, in which at least one calculation stopped for want of memory: 129 s on 32 vCPUs (AMD EPYC).", "HSE06 Fermi sheets at 295 K, for the sum over their triangles, in our DFT code (24 atoms): 4,232 s on 32 vCPUs (AMD EPYC).", "r²SCAN with spin–orbit coupling Fermi sheets at 295 K, for the sum over their triangles, in our DFT code, in which at least one calculation stopped for want of memory: 491 s on 16 vCPUs (Intel Xeon).", "r²SCAN with spin–orbit coupling Fermi sheets at 295 K, for the sum over their triangles, in our DFT code, in which at least one calculation stopped for want of memory: 134 s on 32 vCPUs (AMD EPYC).", "r²SCAN with spin–orbit coupling Fermi sheets at 295 K, for the sum over their triangles, in our DFT code (24 atoms): 5,498 s on 32 vCPUs (AMD EPYC)."]}